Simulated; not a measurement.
{"formula": "Ni6Zn2Ge", "space_group": "P-62m", "property": "Bader charges", "method": {"name": "r²SCAN, with Bader's analysis of the density", "program": "our DFT code", "known_error": "In our tests on over 100 crystals, our DFT code's and VASP's mean charges of an element differed by 0.01 e in the median, and by about 0.3 e at most, in perchlorates, where our DFT code's match a calculation with all the electrons."}, "notes": ["A Bader charge is not an oxidation state: in a salt it's usually smaller, and in an alloy it also counts how the atoms share the space.", "Our own script averages the atoms' charges, and gives any maximum of the density on a bond between two like atoms of a non-metal or metalloid to those atoms.", "Electrons between the atoms, as in an electride, count as an atom's unless the density has a maximum there."], "values": {"mean_charges_e": {"Ni": -0.1, "Zn": 0.22, "Ge": 0.13}, "mean_basin_volumes_Å3": {"Ni": 11.4, "Zn": 11.0, "Ge": 12.0}}, "structure": {"cell": {"a": 6.768, "c": 2.577}, "sites": [["Ni", "3f", 0.2948, 0, 0], ["Ni", "3g", 0.6332, 0, 0.5], ["Zn", "2c", "1/3", "2/3", 0], ["Ge", "1b", 0, 0, 0.5]], "relaxed_in": "r²SCAN", "starting_structure": "a calculated one from the Alexandria database"}, "ground_state": {"method": "r²SCAN", "program": "our DFT code", "energy_above_hull_meV_per_atom": 100, "magnetic_order": "none"}, "run_times": {"this_property": ["Our DFT code, r²SCAN single point with Bader charges (9 atoms, 1,216 k-points): 2.3 min on 4 vCPUs (Intel Xeon)."]}}